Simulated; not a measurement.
{"material": "amorphous SiO₂/largely crystalline HfO₂ with an oxide layer of 50% Po and 50% Ta", "family": "dipole layers between amorphous silica and largely crystalline hafnia", "design": {"dopant": "Po", "codopant": "Ta", "share": 50}, "added_cations_1e14_per_cm2": {"Po": 3.63, "Ta": 3.63}, "method": "Learned potentials made this structure. NEP89 quenched the two films, and PET-MAD relaxed them, and then, with every mass set to 25 u, melted the middle of the stack at 5000 K, held it at 3200 K for 4.5 ps, cooled it to 1400 K in 9 ps and then to 100 K, and relaxed it. r²SCAN at 500 eV (PAW, Γ point, dipole correction) then relaxed it for up to 12 steps, towards 0.12 eV/Å. Atoms tagged 0 stayed where the potentials put them, and those tagged 2 moved as one body. The undoped stacks' and crystalline oxides' values were calculated beforehand in the DFT code, with the same PAW files. A threshold shift is the vacuum step of a blank, which is the same stack with a layer of HfO₂, less this stack's.", "check_against_measurements": "This method missed its check: for six elements, differences between mean shifts were 0.32 V off, where 0.25 was allowed and predicting no change gives 0.44. That supports a large change's direction, and not its size. The other quantities are unchecked. No measured shift was compared for Po.", "limits": "There is no silicon channel, gate metal or fixed charge, and the layer was put at the interface by hand. The potentials have no explicit long-range electrostatics. PET-MAD's energies favour large dipoles more than r²SCAN's do, so it probably exaggerates differences between layers. The slab's free faces can set its gap. The melt's height is fixed by an assumed volume for each oxide, which the added thickness mostly repeats.", "note": "This is one small glass. Its step scatters from glass to glass by 0.6 to 1.2 V, depending on the layer, so only the mean of many is a prediction. A state's shares are as the DFT code divides it among the atoms, and another division would give other shares.", "zero_of_the_shifts": "The blank only adds HfO₂ to HfO₂, which should shift nothing, yet its vacuum step lies 0.26 ± 0.05 V from that of the stack with no layer, for an unknown cause. So the zero of these shifts is unsure by about that much, and those from the blank were mostly more negative than the measured ones.", "threshold_shift_of_all_cells_V": {"mean": -0.796, "standard_error": 0.076, "cells": 125, "mean_from_the_stack_with_no_layer": -0.512}, "r2SCAN": {"vacuum_step_hafnia_less_silica_eV": -0.562, "slab_gap_eV": 3.191, "highest_filled_state_shares": {"O": 0.95, "Si": 0.0, "Hf": 0.05, "Ta": 0.0, "Po": 0.0}, "lowest_empty_state_shares": {"O": 0.45, "Si": 0.01, "Hf": 0.01, "Ta": 0.08, "Po": 0.45}, "threshold_shift_V": -0.464, "largest_force_left_eV_per_angstrom": 0.815, "dopants": {"Po": {"effective_coordination_number": 3.53, "oxygen_bond_angstrom": 2.065, "share_of_its_oxygens_on_Si": 0.33, "share_of_its_oxygens_on_Hf": 0.33}, "Ta": {"effective_coordination_number": 4.64, "oxygen_bond_angstrom": 1.913, "share_of_its_oxygens_on_Si": 0.42, "share_of_its_oxygens_on_Hf": 0.47}}, "Si_O_Si_bridges": 40, "oxygens_on_one_Si": 16, "O_O_bonds": 0}, "structure_from_the_learned_potentials": {"cell_angstrom": [10.5, 10.5, 30.0], "elements": "O Si O Si O O O O O O Si O Si O O O O Si O Si O O O Si O O Si O O O O Si Si Si O O Si O Si O O O O O O O Si Si Si O Si O Si Si O Si O O O O Si O Si Si O O O O O O Si O O Hf O O O O O O O Hf O O Hf O O Hf Hf Hf Hf O O O O O Hf O O O O O Hf O Hf Hf Hf O Hf O Hf Hf O O O Hf O Hf Hf O O O O Hf O O O O O O Hf O O Hf O O Hf O O Hf Hf O O O Ta O O O Po Ta O O O O Po O O O O O O O O O Ta Po Po Ta O O", "tags": "10001100010110110101101110011001111100011100111000100111100001000000010011211212221112221112221121211221212112211211211221221222211222112112221111111111111111111111111111", "positions_angstrom": [[1.198, 2.648, 10.5], [8.499, 0.38, 6.495], [6.005, 5.307, 8.088], [9.253, 5.872, 7.03], [5.462, 2.6, 14.493], [6.996, 3.852, 9.999], [2.183, 1.842, 8.276], [8.112, 10.235, 7.938], [0.698, 2.908, 6.356], [6.327, 9.001, 9.434], [9.8, 2.844, 7.203], [1.156, 1.022, 15.208], [0.959, 1.571, 9.347], [5.594, 0.103, 7.469], [10.488, 7.995, 10.235], [4.419, 7.632, 13.942], [1.512, 9.627, 7.945], [6.968, 8.624, 10.855], [10.091, 1.973, 8.539], [9.31, 6.932, 9.891], [4.352, 4.173, 9.798], [7.318, 10.379, 5.483], [6.591, 1.059, 9.745], [3.955, 4.543, 11.329], [8.02, 7.447, 10.726], [7.854, 5.862, 6.198], [1.434, 7.113, 6.181], [1.179, 9.253, 12.225], [2.522, 8.547, 9.944], [1.994, 0.681, 5.916], [9.397, 4.352, 7.569], [1.125, 9.13, 10.63], [7.761, 2.226, 17.33], [1.203, 3.473, 11.864], [2.363, 4.593, 11.644], [5.841, 8.243, 11.912], [5.011, 2.874, 6.28], [5.503, 6.865, 5.98], [4.252, 7.87, 5.988], [9.33, 5.388, 10.37], [4.543, 5.02, 16.882], [7.801, 9.96, 11.404], [9.069, 6.907, 8.294], [4.816, 9.271, 5.272], [8.12, 9.182, 14.693], [4.606, 5.953, 11.755], [5.919, 2.837, 12.971], [2.5, 8.381, 8.336], [2.096, 2.129, 6.672], [8.59, 2.023, 6.473], [5.301, 6.954, 12.807], [5.71, 4.23, 5.699], [5.738, 3.947, 8.964], [0.391, 2.01, 14.154], [0.532, 8.932, 14.78], [7.373, 1.022, 11.157], [1.547, 2.542, 13.148], [1.685, 7.072, 7.8], [0.053, 6.23, 6.062], [9.991, 10.393, 6.189], [1.025, 9.971, 6.414], [4.615, 3.379, 12.231], [6.66, 10.376, 8.651], [6.28, 5.552, 6.486], [3.852, 8.416, 7.455], [5.303, 1.534, 5.398], [3.381, 3.003, 6.246], [5.571, 2.79, 7.825], [1.128, 8.597, 5.586], [6.374, 1.392, 12.373], [5.718, 0.02, 5.846], [2.946, 6.941, 5.495], [1.445, 5.263, 21.07], [9.642, 1.362, 20.663], [6.436, 9.181, 22.908], [7.857, 1.928, 18.932], [10.208, 3.206, 20.214], [6.433, 3.934, 22.909], [7.973, 2.641, 21.116], [8.186, 3.608, 24.72], [8.185, 8.859, 24.721], [4.683, 5.048, 23.203], [6.646, 6.369, 13.536], [4.781, 10.491, 21.112], [0.179, 1.502, 16.965], [9.934, 9.182, 22.905], [1.192, 1.166, 24.668], [8.184, 10.297, 23.195], [10.11, 4.84, 16.552], [1.094, 4.305, 19.335], [3.189, 6.41, 17.058], [9.937, 1.207, 22.714], [4.686, 1.166, 24.667], [2.932, 3.935, 22.91], [6.241, 7.76, 16.077], [3.705, 2.337, 17.198], [4.686, 10.296, 23.196], [8.049, 5.405, 21.0], [1.183, 3.606, 24.728], [10.369, 0.793, 18.846], [8.2, 10.478, 21.048], [6.435, 6.458, 22.718], [2.934, 7.712, 24.3], [9.919, 5.205, 18.647], [2.934, 2.459, 24.295], [2.962, 6.567, 20.643], [9.935, 2.461, 24.296], [8.38, 6.646, 17.077], [1.017, 9.542, 19.215], [1.18, 8.859, 24.722], [1.184, 5.046, 23.202], [8.357, 4.051, 19.548], [6.196, 2.445, 17.042], [2.937, 1.212, 22.708], [2.566, 2.87, 19.608], [3.155, 1.265, 20.568], [4.68, 3.606, 24.724], [6.275, 6.216, 20.569], [6.578, 1.199, 20.537], [9.938, 3.931, 22.909], [8.178, 1.169, 24.665], [0.761, 3.272, 17.525], [1.191, 6.418, 24.672], [1.183, 10.298, 23.194], [1.73, 7.989, 20.148], [2.939, 6.462, 22.715], [2.933, 9.186, 22.913], [9.934, 6.458, 22.718], [8.186, 6.418, 24.673], [6.18, 10.234, 19.011], [4.438, 3.777, 18.578], [6.433, 1.208, 22.709], [4.686, 8.855, 24.721], [6.436, 7.71, 24.3], [2.976, 8.166, 16.034], [4.744, 7.81, 20.94], [9.935, 7.714, 24.297], [6.324, 4.654, 19.146], [1.157, 0.281, 20.957], [6.433, 2.46, 24.293], [8.187, 5.048, 23.2], [4.685, 6.415, 24.677], [3.622, 0.272, 15.038], [4.592, 5.204, 21.043], [4.786, 9.081, 19.511], [2.941, 5.334, 18.879], [8.396, 3.734, 17.308], [8.728, 1.202, 16.562], [6.019, 9.184, 14.638], [8.464, 3.925, 11.3], [5.891, 0.012, 16.267], [1.408, 10.148, 17.227], [8.932, 5.447, 14.962], [9.807, 8.571, 18.744], [7.993, 8.514, 17.833], [7.23, 3.818, 12.75], [4.949, 2.289, 19.96], [10.176, 3.926, 12.202], [1.346, 5.822, 16.598], [0.778, 0.137, 10.077], [10.282, 3.064, 15.207], [8.625, 2.041, 11.067], [9.819, 0.98, 13.419], [6.663, 7.722, 19.231], [2.104, 9.673, 15.546], [9.749, 9.42, 13.298], [7.048, 5.799, 15.565], [4.806, 1.561, 15.951], [3.961, 7.73, 18.452], [3.158, 10.224, 19.224]]}, "structure_after_r2SCAN": {"cell_angstrom": [10.5, 10.5, 30.0], "elements": "O Si O Si O O O O O O Si O Si O O O O Si O Si O O O Si O O Si O O O O Si Si Si O O Si O Si O O O O O O O Si Si Si O Si O Si Si O Si O O O O Si O Si Si O O O O O O Si O O Hf O O O O O O O Hf O O Hf O O Hf Hf Hf Hf O O O O O Hf O O O O O Hf O Hf Hf Hf O Hf O Hf Hf O O O Hf O Hf Hf O O O O Hf O O O O O O Hf O O Hf O O Hf O O Hf Hf O O O Ta O O O Po Ta O O O O Po O O O O O O O O O Ta Po Po Ta O O", "tags": "10001100010110110101101110011001111100011100111000100111100001000000010011211212221112221112221121211221212112211211211221221222211222112112221111111111111111111111111111", "positions_angstrom": [[1.263, 2.568, 10.599], [8.499, 0.38, 6.495], [6.005, 5.307, 8.088], [9.253, 5.872, 7.03], [5.408, 2.545, 14.509], [7.008, 3.814, 9.999], [2.183, 1.842, 8.276], [8.112, 10.235, 7.938], [0.698, 2.908, 6.356], [6.311, 9.03, 9.495], [9.8, 2.844, 7.203], [1.508, 1.206, 15.478], [0.965, 1.572, 9.374], [5.594, 0.103, 7.469], [10.509, 7.964, 10.24], [4.766, 7.571, 14.215], [1.512, 9.627, 7.945], [6.998, 8.636, 10.903], [10.091, 1.973, 8.539], [9.318, 6.919, 9.894], [4.403, 4.28, 9.844], [7.318, 10.379, 5.483], [6.61, 1.06, 9.748], [4.029, 4.541, 11.412], [8.025, 7.451, 10.698], [7.854, 5.862, 6.198], [1.434, 7.113, 6.181], [1.254, 9.242, 12.21], [2.538, 8.543, 9.937], [1.994, 0.681, 5.916], [9.397, 4.352, 7.569], [1.138, 9.11, 10.626], [8.116, 2.285, 17.505], [1.268, 3.486, 11.92], [2.419, 4.615, 11.636], [5.962, 8.194, 12.037], [5.011, 2.874, 6.28], [5.503, 6.865, 5.98], [4.252, 7.87, 5.988], [9.317, 5.378, 10.38], [4.753, 5.107, 17.286], [7.868, 9.959, 11.4], [9.069, 6.907, 8.294], [4.816, 9.271, 5.272], [8.287, 9.266, 14.527], [4.756, 5.855, 12.031], [5.904, 2.758, 13.004], [2.5, 8.381, 8.336], [2.096, 2.129, 6.672], [8.59, 2.023, 6.473], [5.544, 6.9, 12.997], [5.71, 4.23, 5.699], [5.738, 3.947, 8.964], [0.682, 2.219, 14.481], [0.731, 9.2, 14.872], [7.393, 1.002, 11.159], [1.678, 2.755, 13.307], [1.685, 7.072, 7.8], [0.053, 6.23, 6.062], [9.991, 10.393, 6.189], [1.025, 9.971, 6.414], [4.624, 3.249, 12.182], [6.66, 10.376, 8.651], [6.28, 5.552, 6.486], [3.852, 8.416, 7.455], [5.303, 1.534, 5.398], [3.381, 3.003, 6.246], [5.571, 2.79, 7.825], [1.128, 8.597, 5.586], [6.413, 1.328, 12.404], [5.718, 0.02, 5.846], [2.946, 6.941, 5.495], [1.721, 5.406, 21.462], [10.04, 1.397, 21.093], [6.774, 9.251, 23.325], [7.789, 2.015, 19.07], [10.542, 3.248, 20.535], [6.771, 4.004, 23.326], [8.317, 2.582, 21.335], [8.524, 3.678, 25.137], [8.523, 8.93, 25.138], [5.021, 5.118, 23.62], [6.938, 6.305, 13.641], [5.044, 10.573, 21.507], [0.585, 1.634, 17.306], [10.272, 9.252, 23.321], [1.53, 1.236, 25.084], [8.522, 10.367, 23.611], [10.379, 4.984, 16.908], [1.355, 4.47, 19.693], [3.473, 6.544, 17.45], [10.275, 1.278, 23.13], [5.024, 1.236, 25.084], [3.27, 4.005, 23.327], [6.753, 7.804, 16.214], [4.384, 2.385, 17.635], [5.024, 10.366, 23.612], [8.371, 5.327, 21.418], [1.521, 3.676, 25.144], [10.725, 0.896, 19.217], [8.566, 10.536, 21.414], [6.773, 6.528, 23.135], [3.272, 7.782, 24.716], [10.154, 5.298, 19.055], [3.272, 2.529, 24.712], [3.317, 6.61, 21.109], [10.273, 2.532, 24.712], [8.834, 6.629, 17.255], [1.398, 9.663, 19.54], [1.518, 8.929, 25.138], [1.522, 5.117, 23.619], [8.634, 4.032, 19.879], [6.826, 2.586, 16.626], [3.275, 1.282, 23.124], [2.925, 3.062, 20.009], [3.516, 1.438, 21.0], [5.018, 3.676, 25.14], [6.674, 6.264, 20.971], [6.887, 1.157, 20.865], [10.276, 4.001, 23.325], [8.516, 1.239, 25.082], [1.123, 3.394, 17.922], [1.529, 6.489, 25.088], [1.521, 10.368, 23.611], [2.53, 8.154, 20.147], [3.277, 6.532, 23.132], [3.271, 9.256, 23.33], [10.272, 6.528, 23.134], [8.524, 6.488, 25.09], [6.455, 10.133, 19.404], [4.717, 3.929, 19.067], [6.771, 1.279, 23.126], [5.024, 8.926, 25.138], [6.774, 7.78, 24.716], [3.0, 8.122, 16.19], [5.106, 7.821, 21.035], [10.273, 7.784, 24.714], [6.613, 4.748, 19.52], [1.498, 0.292, 21.359], [6.771, 2.531, 24.71], [8.524, 5.118, 23.617], [5.023, 6.485, 25.094], [3.932, 0.236, 15.454], [4.906, 5.281, 21.451], [4.891, 9.219, 19.734], [3.303, 5.535, 19.305], [8.812, 3.754, 17.662], [9.188, 1.228, 16.924], [6.268, 9.199, 14.883], [8.465, 3.907, 11.337], [6.294, 0.055, 16.516], [1.676, 10.214, 17.514], [9.272, 5.479, 15.125], [10.297, 8.545, 19.126], [8.513, 8.397, 18.224], [7.206, 3.765, 12.763], [5.274, 2.39, 20.431], [10.211, 3.908, 12.169], [1.606, 5.933, 17.132], [0.76, 0.116, 10.066], [10.65, 3.261, 15.575], [8.652, 2.019, 11.118], [10.032, 1.285, 13.751], [7.453, 7.562, 19.693], [2.323, 9.748, 15.801], [9.988, 9.755, 13.397], [7.408, 5.835, 15.652], [5.232, 1.608, 16.199], [4.62, 8.073, 18.317], [3.443, 10.57, 19.489]]}, "run_times": ["melt and quench of 2 cells with the learned potential PET-MAD, 64 runs (170 atoms): 2,126 to 9,686 s each on 4 vCPUs (AMD EPYC, Intel Xeon).", "r²SCAN relaxation, 126 runs (170 atoms): 477 to 2,727 s each on 16 vCPUs (AMD EPYC, Intel Xeon).", "HSE06 single point, 4 runs (170 atoms): 732 to 1,342 s each on 16 vCPUs (AMD EPYC, Intel Xeon)."]}